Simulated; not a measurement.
{"formula": "LaRhSn3", "space_group": "P2/m", "property": "plasma frequency and Fermi velocity", "method": {"name": "r²SCAN", "program": "The DFT code and BoltzTraP2 26.3.1", "known_error": "In our tests on 28 metals, its plasma frequencies missed the measured ones by 13% in the median and were mostly too high, most of all in the magnets Fe and FeSn, at 1.7 and 2.6 times the measured."}, "notes": ["BoltzTraP2 interpolated the bands from 1692 irreducible k-points. The sums over the Fermi surface are at 300 K, without spin–orbit coupling. The plasma frequency is Drude's, unscreened. All electrons are taken to have one mean free path λ, which isn't calculated. Correlations that make electrons heavier are left out."], "caution": "The crystal's structure or ground state is in some doubt; see the notes after the results.", "structure": {"cell": {"a": 4.585, "b": 4.542, "c": 12.545, "beta": 100.51}, "sites": [["La", "2m", 0.1675, 0, 0.3337], ["Rh", "2n", 0.39, 0.5, 0.7772], ["Sn", "2m", 0.4415, 0, 0.8846], ["Sn", "2n", 0.0573, 0.5, 0.1164], ["Sn", "2n", 0.2846, 0.5, 0.5695]], "relaxed_in": "r²SCAN", "starting_structure": "a calculated one from the Alexandria database"}, "values": {"plasma_frequency_eV": 3.64, "rms_fermi_velocity_1e5_m_per_s": 5.2, "resistivity_times_mean_free_path_1e-16_ohm_m2": 21.2, "lowest_plasma_frequency_eV": 2.62, "highest_plasma_frequency_eV": 4.25, "resistivity_times_mean_free_path_along_best_axis_1e-16_ohm_m2": 16.2, "resistivity_times_mean_free_path_along_worst_axis_1e-16_ohm_m2": 34.6}, "ground_state": {"method": "r²SCAN", "program": "dft", "energy_above_hull_meV_per_atom": 26, "magnetic_order": "none"}, "notes_on_the_results": {"notes": ["The plasma frequency is 4.25 eV along b, 3.85 along a and 2.62 normal to the ab plane, with a root mean square of 3.64. On their own k-mesh, these sums have 0.48 states per eV and atom at the Fermi level.", "The resistivity times λ is 16.2 × 10⁻¹⁶ Ω m² along b, 19.6 along a and 34.6 normal to the ab plane, with a harmonic mean of 21.2.", "The remaining notes are on the crystal's structure and ground state.", "The crystal's structure is within 0.1 Å of space group Cmmm.", "Another structure of this formula, one built by analogy with a form of LaRhGe₃, in space group I4mm, lies 20 meV per atom below the crystal."]}, "run_times": {"this_property": ["r²SCAN single point with band energies, 7 runs (10 atoms, 168 k-points): from 13 s (bands at 88 k-points) to 55 s (bands at 618 k-points) on 16 vCPUs, summing to 3.9 min.", "BoltzTraP2, band interpolation and Boltzmann transport, 4 runs (10 atoms, 6 bands): from 4 s (225 irreducible k-points) to 16 s (1,692 irreducible k-points) on 4 vCPUs (AMD EPYC), summing to 31 s.", "Together these used 64 vCPU-minutes."]}}